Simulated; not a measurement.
{"series": "Core levels after a step on bare Al(111): AlMe₃ monomer loses one Me after another, the first as it arrives from the gas", "what_changes": "the number of ligands already lost", "about": "These values are gathered from the members' own records, and the series may have further members that aren't given here. A pair of members is compared in the methods that have both. The methods disagree on it if two put it in opposite orders, each by more than any stated margin, and it's otherwise too close to tell if one is within that margin. Signs are counted likewise. A percentage is null where the mean size is within the margin. Agreement between methods doesn't show that they're right.", "quantities": [{"quantity": "Al 2p3/2 binding energy from the Fermi level, in eV", "methods_and_checks": ["Plane-wave PAW DFT in VASP 6.6.1, as the difference of total energies with and without a core hole, corrected on a surface for the hole's periodic images. Each functional takes the same structure, which r²SCAN+rVV10 in our DFT code relaxed, mostly from a learned potential's proposal. Each element's binding energies are tied to one measured line, so the functionals' agreement on their size shows little, and it's their changes between members that test them. The runs have a frozen core, and on our test molecules r²SCAN's 2p shifts of Al, Si, P and S were on average 6 to 7% larger than all-electron PySCF's, by up to 0.6 eV, and some metals' were off by as large a share or more. A small shift whose initial- and final-state parts nearly cancel can be off by a larger one. A member with unlike atoms of an element gives the sort that its note names. Unless the quantity names an element, that atom can be of another element from one member to the next, as the one that binds comes first. Outside metals each face has its own zero, its vacuum level, so a change of binding energy between faces includes that of their potentials, and spectra wouldn't show it as it stands. Members can differ in their site and coverage, and their own records have the known errors."], "members": [{"member": "0", "note": "2p3/2 of Al in C2H6Al, bonded to 2 C, and to Al of the surface; its sort is unchecked against measurements", "r²SCAN": 72.51, "RPBE": 72.54, "PBEsol": 72.56}, {"member": "1", "note": "2p3/2 of Al in CH3Al, bonded to C, and to 3 Al of the surface; its sort is unchecked against measurements", "r²SCAN": 72.43, "RPBE": 72.48, "PBEsol": 72.54}], "agreement": {"margin": 0.1, "all methods": {"on_each_member's_sign": {"agree": 2, "disagree": 0}, "on_each_pair's_order": {"agree": 0, "disagree": 0, "too_close_to_tell": 1}}, "RPBE against r²SCAN": {"on_each_member's_sign": {"agree": 2, "disagree": 0}, "on_each_pair's_order": {"agree": 0, "disagree": 0, "too_close_to_tell": 1}, "mean_difference": 0.04, "mean_absolute_difference_as_percent_of_the_mean_size": 0.1, "mean_absolute_difference_in_changes_between_members_as_percent_of_their_mean_size": null}, "PBEsol against r²SCAN": {"on_each_member's_sign": {"agree": 2, "disagree": 0}, "on_each_pair's_order": {"agree": 0, "disagree": 0, "too_close_to_tell": 1}, "mean_difference": 0.08, "mean_absolute_difference_as_percent_of_the_mean_size": 0.1, "mean_absolute_difference_in_changes_between_members_as_percent_of_their_mean_size": null}}}, {"quantity": "C 1s binding energy from the Fermi level, in eV", "methods_and_checks": ["Plane-wave PAW DFT in VASP 6.6.1, as the difference of total energies with and without a core hole, corrected on a surface for the hole's periodic images. Each functional takes the same structure, which r²SCAN+rVV10 in our DFT code relaxed, mostly from a learned potential's proposal. Each element's binding energies are tied to one measured line, so the functionals' agreement on their size shows little, and it's their changes between members that test them. The runs have a frozen core, and on our test molecules r²SCAN's 2p shifts of Al, Si, P and S were on average 6 to 7% larger than all-electron PySCF's, by up to 0.6 eV, and some metals' were off by as large a share or more. A small shift whose initial- and final-state parts nearly cancel can be off by a larger one. A member with unlike atoms of an element gives the sort that its note names. Unless the quantity names an element, that atom can be of another element from one member to the next, as the one that binds comes first. Outside metals each face has its own zero, its vacuum level, so a change of binding energy between faces includes that of their potentials, and spectra wouldn't show it as it stands. Members can differ in their site and coverage, and their own records have the known errors."], "members": [{"member": "0", "note": "1s of C in CH3, bonded to 3 H, and to Al of the surface; its sort is unchecked against measurements", "r²SCAN": 283.09, "RPBE": 283.15, "PBEsol": 283.22}, {"member": "1", "note": "1s of C in CH3, bonded to 3 H, and to Al of the surface; its sort is unchecked against measurements", "r²SCAN": 283.09, "RPBE": 283.16, "PBEsol": 283.23}], "agreement": {"margin": 0.1, "all methods": {"on_each_member's_sign": {"agree": 2, "disagree": 0}, "on_each_pair's_order": {"agree": 0, "disagree": 0, "too_close_to_tell": 1}}, "RPBE against r²SCAN": {"on_each_member's_sign": {"agree": 2, "disagree": 0}, "on_each_pair's_order": {"agree": 0, "disagree": 0, "too_close_to_tell": 1}, "mean_difference": 0.065, "mean_absolute_difference_as_percent_of_the_mean_size": 0.0, "mean_absolute_difference_in_changes_between_members_as_percent_of_their_mean_size": null}, "PBEsol against r²SCAN": {"on_each_member's_sign": {"agree": 2, "disagree": 0}, "on_each_pair's_order": {"agree": 0, "disagree": 0, "too_close_to_tell": 1}, "mean_difference": 0.135, "mean_absolute_difference_as_percent_of_the_mean_size": 0.0, "mean_absolute_difference_in_changes_between_members_as_percent_of_their_mean_size": null}}}, {"quantity": "shift from the substrate's own line, of a surface atom that the species has changed, in eV", "methods_and_checks": ["Plane-wave PAW DFT in VASP 6.6.1, as the difference of total energies with and without a core hole, corrected on a surface for the hole's periodic images. Each functional takes the same structure, which r²SCAN+rVV10 in our DFT code relaxed, mostly from a learned potential's proposal. Each element's binding energies are tied to one measured line, so the functionals' agreement on their size shows little, and it's their changes between members that test them. The runs have a frozen core, and on our test molecules r²SCAN's 2p shifts of Al, Si, P and S were on average 6 to 7% larger than all-electron PySCF's, by up to 0.6 eV, and some metals' were off by as large a share or more. A small shift whose initial- and final-state parts nearly cancel can be off by a larger one. A member with unlike atoms of an element gives the sort that its note names. Unless the quantity names an element, that atom can be of another element from one member to the next, as the one that binds comes first. Outside metals each face has its own zero, its vacuum level, so a change of binding energy between faces includes that of their potentials, and spectra wouldn't show it as it stands. Members can differ in their site and coverage, and their own records have the known errors."], "members": [{"member": "0", "note": "2p3/2 of surface Al bonded to 6 Al, and to C of the species; its sort is unchecked against measurements", "r²SCAN": -0.08, "RPBE": -0.03, "PBEsol": -0.02}, {"member": "1", "note": "2p3/2 of surface Al bonded to 6 Al, and to C of the species; its sort is unchecked against measurements", "r²SCAN": -0.04, "RPBE": 0.01, "PBEsol": 0.02}], "agreement": {"margin": 0.1, "all methods": {"on_each_member's_sign": {"agree": 0, "disagree": 0, "too_close_to_tell": 2}, "on_each_pair's_order": {"agree": 0, "disagree": 0, "too_close_to_tell": 1}}, "RPBE against r²SCAN": {"on_each_member's_sign": {"agree": 0, "disagree": 0, "too_close_to_tell": 2}, "on_each_pair's_order": {"agree": 0, "disagree": 0, "too_close_to_tell": 1}, "mean_difference": 0.05, "mean_absolute_difference_as_percent_of_the_mean_size": null, "mean_absolute_difference_in_changes_between_members_as_percent_of_their_mean_size": null}, "PBEsol against r²SCAN": {"on_each_member's_sign": {"agree": 0, "disagree": 0, "too_close_to_tell": 2}, "on_each_pair's_order": {"agree": 0, "disagree": 0, "too_close_to_tell": 1}, "mean_difference": 0.06, "mean_absolute_difference_as_percent_of_the_mean_size": null, "mean_absolute_difference_in_changes_between_members_as_percent_of_their_mean_size": null}}}]}